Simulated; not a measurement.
{"title": "A matched pair for the selective deposition of Mo: MoO₂Cl₂, with hexyne as the inhibitor, on TaN(100) and on HfO₂", "precursor": "MoO₂Cl₂ [dichlorodioxomolybdenum]", "inhibitor": "hexyne [3-hexyne]", "co-reactant": "H₂ [hydrogen]", "series": ["Selective deposition: MoO₂Cl₂ [dichlorodioxomolybdenum], after hexyne [3-hexyne], on two surfaces. The first is each member in turn, and the second is amorphous HfO₂ with 6.7 OH per nm²", "Selective deposition: MoO₂Cl₂ [dichlorodioxomolybdenum], after each inhibitor, on two surfaces. The first is bare cubic TaN(100), distorted, and the second is amorphous HfO₂ with 6.7 OH per nm²"], "method": "Plane-wave PAW DFT, on periodic slabs. Learned potentials quenched any glass and proposed the poses and paths, and r²SCAN+rVV10 refined the lowest, so it gives the structures, bond lengths and charges. The other functionals' energies are single points on those structures, with hybrids only where the slab has a gap. A lower pose or path may exist, and only a few sorts of first reaction were searched. On a layer those were up to three sorts at what is left of the surface, and one attack on the inhibitor.", "known_errors": "Such calculations failed our test of whether they predict a measured selectivity. A kinetic rule, which we fixed beforehand, turned their energies into a call of growth on one surface, on the other, or with no selectivity. It was right for 22 of 50 published cases (44%), where always saying “no selectivity” is right for 25. Of the 25 selective cases it got 6 and had 3 backwards, and it called 9 of the other 25 selective. Where all the functionals agreed it was right for 19 of 38. On 24 further cases it got 11, as does that same guess. This tests the slabs, the energies and that rule together, and says nothing of any one energy's accuracy. The simpler comparisons of rates that are given here weren't tested themselves, and neither they nor the methods' agreement should be read as a forecast of whether or where a film grows. Each surface is one small, ideal patch, which is taken to stay as it is. A rate is that of the most reactive site that was found, however scarce, so a face with few such sites can seem as reactive as one with many. Steps, grain boundaries, dirt, later reactions, the precursor's decomposition in the gas and the growth of nuclei are left out, so a ratio of first steps' rates isn't a film's selectivity. This method's transition states missed our check against measurements: r²SCAN+rVV10 put 18 of 19, mostly of small molecules on silicon and metals, lower against the gas than experiments do, and was off by 0.38 eV on average (76% of their mean size, or 3.7 decades in a rate at 250 °C), and rev-vdW-DF2 by 0.30 eV (59%). A second check judged r²SCAN+rVV10's mean errors by pass marks that we fixed beforehand. Its measurements are mostly of small molecules, and its desorptions mostly of weakly bound ones, near 200 K. The 55 free-energy barriers to desorption from metals were 22% off, mostly too high, which passes, but is no better than guessing one value for all (rev-vdW-DF2 was 30% off, mostly too low, and misses). Without Au and Ag r²SCAN+rVV10's error is 32%, which would miss. The 31 on bare oxides and graphite were 18% off, which passes (rev-vdW-DF2 was 29% off, and misses). The 20 prefactors of desorption were 1.5 decades off, mostly too high, which only just passes, but is no better than guessing one value for all. The 16 free-energy barriers to a first reaction on metals were 26% off, mostly too low, which misses (rev-vdW-DF2 was 26% off, mostly too low, and misses). The 14 free-energy barriers to a layer's decomposition on metals were 51% off, mostly too high, which misses, and is no better than guessing one value for all (rev-vdW-DF2 was 50% off, and misses). The worst was four times too high, in a perfect layer that left its fragments no free site, and 3 more layers gave no value. The 10 chances that a precursor reacts at a collision were 4.2 decades off, too high in 8, which misses, and is no better than guessing one value for all (rev-vdW-DF2 was 4.0 decades off, too high in 8, and misses). About half of those references are our estimates from the dose that saturates a face, whereas the calculation is for its best site. The 12 chances that H₂ or CH₄ reacts at a collision with a metal were 1.6 decades off, too high in 12, which passes (rev-vdW-DF2 was 1.0 decades off, too high in 10, and passes). The 43 full layers' densities were 27% off, which misses. On metals the outcome was right for 42 of 43 molecules that react on heating, and 18 of 27 that leave whole, which misses. Another 5 of its slowest cases hadn't ended. No rate was checked for a precursor of Mo, Ru or Hf, on a native oxide, or for any precursor on a layer. The TaN(100) slab isn't in its lowest form. The values here count from the slab as it was prepared, unless they say otherwise. We didn't test whether a state has taken a lower form. Our TaN(100) has only three planes, which may be too few. ", "definitions": "Energies are electronic ones, in eV, with no zero-point term. A binding energy, a top and a reaction energy count from the surface and the molecule apart, and are negative where they lie lower. A reaction's top is its highest saddle, or what stands in for one, and its products may lie higher still. Its barrier is that top above the whole molecule's bound state, as it's given. No barrier was searched between that state and the gas or a path's start, so the desorption barrier is taken as the binding's size. A reaction's values are those of the site where its path was followed, and its product may lie lower at another. A table of the fastest reaction's rates takes each method's own fastest at each temperature. But on a layer each reaction's way in from the gas was followed too, and gives the top where it's the harder step. A layer's loss counts from the intact layer, with any co-reactant apart. It's that of one of the better-held molecules, so a weaker one may go sooner, and the last ones later. A method that has no value for it is given r²SCAN+rVV10's in the fates. Those and the uptakes are a freshly dosed layer's, before any co-reactant. A star marks what is bound to the surface, and ·H a molecule or ligand that has taken up a hydrogen.", "rates": {"about": "Rates are by transition-state theory, from each named method's energies on r²SCAN+rVV10's structures, with a value for each temperature. The spread is the range of the methods' logarithms. rev-vdW-DF2 and optB88-vdW are close kin, so their agreement shows little. Gases are ideal, with their translation, rigid rotation, symmetry number and spin. Calculated vibrations are r²SCAN+rVV10's harmonic ones, of the whole molecule and of the surface's light atoms that it engages. A small imaginary one counts as real, and any under 50 cm⁻¹ is raised to that. Vibrations from the clean face are r²SCAN+rVV10's harmonic ones for the same sort of state without the inhibitor, so they leave out any entropy that crowding takes. Estimated vibrations come from a rule of ours, which turns a gas's rigid motions into soft vibrations and is fitted to calculated ones, so their prefactors are only typical ones. On 919 calculated states, most of them outside that fit, it misses the free energy's thermal part by 12% on average (about 13-fold in a rate at 280 °C), and by far more with bulky ligands, so it's shifted to match a like calculated state where there is one. Every site is taken to cover 0.2 nm², to match the calculated one, to ignore its neighbours and to trap each molecule that strikes it while it's empty. Desorption follows from that by detailed balance. “At once” marks a constant over kT/h, about 10¹³ s⁻¹, where this theory fails and no spread is given. A reaction's rate is how fast an unreacted site is converted for good, if that were its only reaction. A product can fall back until its by-product leaves, or until a further step uses it up, which is assumed to take a second. Only the time that a site spends unreacted is counted, unless a reaction's note says otherwise, so a rate can exceed that step's. A layer's group that leaves as a molecule counts as lost only once it's in the gas. An H atom that splits off an arriving molecule on a metal is assumed not to return. The rate includes the wait for a molecule, so it can't exceed the collisions, and methods that all reach that limit may still differ on the barrier. Tunnelling, other conformers and a weakly bound molecule's free gliding are left out, so the spread isn't the whole error. These are single steps on an ideal face, and not rates of growth.", "celsius": [250, 400, 550], "pressures_Pa": {"precursor": 10, "inhibitor": 100, "co-reactant": 100}}, "surfaces": {"TaN(100)": {"is": "bare cubic TaN(100), distorted", "note": "Real cubic TaN has vacancies. This perfect, thin slab distorts, which lifts one top N in four and lowers the energy by about 0.17 eV for each top Ta. That pattern is this cell's, not a measured one, and an adsorbate can change it.", "work_function_eV": {"r²SCAN+rVV10": 3.34}}, "HfO₂": {"is": "amorphous HfO₂ with 6.7 OH per nm²", "note": "This is one patch of 1.2 nm² of one glass, whose sites differ from each other and from other patches'.", "slab's_band_edges_from_the_vacuum_eV": {"r²SCAN+rVV10": {"highest_filled": -5.69, "lowest_empty": -1.4}, "HSE06-D3(BJ)": {"highest_filled": -6.39, "lowest_empty": -1.07}}}}, "precursor_on_the_clean_surfaces": {"HfO₂": {"cell": "1.19 nm², 105 atoms before the gas, 1×1 k-points and 540 eV", "doubts": ["Some of these results are doubtful; see the notes after them."], "whole_molecule": {"held_by": "2 bonds between its Mo and the face's O, 1 bond between its O and the face's Hf, 1 hydrogen bond between its Cl and the face's H and 1 hydrogen bond between its O and the face's H", "shortest_distances_Å": {"its Mo to the face's O": 2.07, "its O to the face's Hf": 2.21, "its Cl to the face's H": 2.14}, "its_most_stretched_bond": "Mo–Cl, by 9%", "bader_charge_of_the_bound_molecule_e": -0.22, "binding_energy_eV": {"r²SCAN+rVV10": -1.92, "rev-vdW-DF2": -1.5, "optB88-vdW": -1.7, "HSE06-D3(BJ)": -1.88, "ωB97M-V": -1.86, "spread": "0.42 eV (22%)"}, "vibrations": "calculated", "desorption": {"log10_prefactor_per_second_at_400_C": 18.1, "log10_rate_constant_per_second": {"r²SCAN+rVV10": [0.8, 4.7, 7.1], "rev-vdW-DF2": [4.8, 7.8, 9.7], "optB88-vdW": [3.0, 6.4, 8.5], "HSE06-D3(BJ)": [1.3, 5.0, 7.4], "ωB97M-V": [1.4, 5.1, 7.5], "spread": [4.0, 3.1, 2.6]}}}, "fastest_reaction_by_r²SCAN+rVV10_at_400_C": {"equation": "O–H* + MoO₂Cl₂ → O–MoO₂Cl* + HCl", "doubts": ["Some of these results are doubtful; see the notes after them."], "sort": "exchange of its Cl with the face's O–H", "lengths_at_its_top_Å": {"O–H, parting": 1.37, "H–Cl, forming": 1.44, "Mo–O, forming": 1.89}, "reaction_energy_with_the_by_product_in_the_gas_eV": {"r²SCAN+rVV10": -1.02, "rev-vdW-DF2": -0.77, "optB88-vdW": -0.89, "HSE06-D3(BJ)": -1.1, "ωB97M-V": -1.01, "spread": "0.33 eV (32%)"}, "the_same_with_the_product_settled_to_a_lower_form_which_the_rates_do_not_use_eV": {"r²SCAN+rVV10": -1.22, "rev-vdW-DF2": -0.93, "optB88-vdW": -1.05, "HSE06-D3(BJ)": -1.31, "ωB97M-V": -1.21, "spread": "0.38 eV (31%)"}, "desorption_barrier_of_the_by_product_eV": {"r²SCAN+rVV10": 0.36, "rev-vdW-DF2": 0.33, "optB88-vdW": 0.36, "HSE06-D3(BJ)": 0.38, "ωB97M-V": 0.28, "spread": "0.10 eV (28%)"}, "vibrations": "calculated", "log10_prefactor_per_second_at_400_C": 12.4, "notes_on_the_results": {"doubts": ["An approximate top stands in for its transition state, so its rate is rough.", "Its top is a saddle that a separate search of ours found, and wasn't converged again here."]}}, "other_reactions": [{"equation": "MoO₂Cl₂ → MoO₂Cl* + Cl*", "doubts": ["Some of these results are doubtful; see the notes after them."], "notes_on_the_results": {"doubts": ["At 400 °C its product mostly falls back.", "One of its bonds parts where no saddle was located, so its saddle is that of another stage.", "Its saddle is very loose, or another motion's."]}}, {"equation": "O–H* + MoO₂Cl₂ → O–MoOCl₂(OH)*", "doubts": ["Some of these results are doubtful; see the notes after them."], "notes_on_the_results": {"doubts": ["At 400 °C its product mostly falls back.", "Its reaction energy is that of a lower form of the product, to which no way was calculated."]}}], "notes_on_the_results": {"doubts": ["D3's coefficients for Mo switch near these structures, by a step of about 0.09 eV for each such atom, so HSE06-D3(BJ)'s values are less sure."]}}}, "inhibitor_on_the_clean_surfaces": {"TaN(100)": {"cell": "1.54 nm², 96 atoms before the gas, 3×3 k-points and 510 eV", "doubts": ["Some of these results are doubtful; see the notes after them."], "whole_molecule": {"held_by": "2 bonds between its C and the face's Ta", "shortest_distances_Å": {"its C to the face's Ta": 2.06}, "its_most_stretched_bond": "C–C, by 10%", "bader_charge_of_the_bound_molecule_e": -0.75, "binding_energy_eV": {"r²SCAN+rVV10": -2.47, "rev-vdW-DF2": -2.07, "optB88-vdW": -2.24, "spread": "0.40 eV (16%)"}, "vibrations": "calculated", "desorption": {"log10_prefactor_per_second_at_400_C": 17.9, "log10_rate_constant_per_second": {"r²SCAN+rVV10": [-5.0, 0.1, 3.3], "rev-vdW-DF2": [-1.2, 3.1, 5.8], "optB88-vdW": [-2.8, 1.8, 4.8], "spread": [3.8, 3.0, 2.5]}}}, "fastest_reaction_by_r²SCAN+rVV10_at_400_C": {"equation": "hexyne → C₆H₉* + H*, by C–H scission, on the face's metal atoms", "doubts": ["Some of these results are doubtful; see the notes after them."], "sort": "scission of one of its C–H bonds on the face's metal atoms", "lengths_at_its_top_Å": {"C–H, parting": 1.52}, "bader_charge_of_the_gas's_atoms_at_its_end_e": -1.6, "reaction_energy_eV": {"r²SCAN+rVV10": -3.01, "rev-vdW-DF2": -2.48, "optB88-vdW": -2.68, "spread": "0.53 eV (18%)"}, "vibrations": "calculated", "log10_prefactor_per_second_at_400_C": 12.0, "notes_on_the_results": {"doubts": ["By r²SCAN+rVV10 at 400 °C its H could return within a second, so its rate holds only if that H is carried off."]}}, "other_reactions": [{"equation": "hexyne → C₆H₁₀*, with new covalent bonds", "doubts": ["Some of these results are doubtful; see the notes after them."], "r²SCAN+rVV10": {"reaction_energy_eV": -2.34}, "notes_on_the_results": {"doubts": ["At 400 °C its product mostly falls back.", "Its reaction energy is that of a lower form of the product, to which no way was calculated."]}}, {"equation": "hexyne → C₆H₉* + H*, by C–H scission, with the H going to the face's N", "r²SCAN+rVV10": {"reaction_energy_eV": -2.27}, "notes_on_the_results": {"doubts": ["At 400 °C its product mostly falls back."]}}], "notes_on_the_results": {"doubts": ["The single point of the bound molecule has a force of 0.14 eV/Å, where the run that made its structure had 0.03. That run had no spin, and the single point has moments."]}}, "HfO₂": {"cell": "1.19 nm², 105 atoms before the gas, 1×1 k-points and 540 eV", "whole_molecule": {"held_by": "no bond or hydrogen bond, going by distances", "shortest_distances_Å": {"its C to the face's Hf": 2.91}, "bader_charge_of_the_bound_molecule_e": 0.02, "binding_energy_eV": {"r²SCAN+rVV10": -0.95, "rev-vdW-DF2": -0.77, "optB88-vdW": -1.01, "HSE06-D3(BJ)": -1.05, "ωB97M-V": -1.04, "spread": "0.28 eV (29%)"}, "vibrations": "calculated", "desorption": {"log10_prefactor_per_second_at_400_C": 16.7, "log10_rate_constant_per_second": {"r²SCAN+rVV10": [8.8, 10.6, 11.7], "rev-vdW-DF2": [10.6, 12.0, 12.8], "optB88-vdW": [8.3, 10.2, 11.3], "HSE06-D3(BJ)": [7.9, 9.9, 11.1], "ωB97M-V": [8.0, 10.0, 11.2], "spread": [2.7, 2.1, 1.7]}}}, "fastest_reaction_by_r²SCAN+rVV10_at_400_C": {"equation": "O–H* + hexyne → O–(hexyne·H)*", "doubts": ["Some of these results are doubtful; see the notes after them."], "sort": "addition of the face's O–H across its C≡C bond", "lengths_at_its_top_Å": {"O–H, parting": 0.99, "O–H, forming": 1.73, "O–C, forming": 2.08}, "bader_charge_of_the_gas's_atoms_at_its_end_e": 0.55, "reaction_energy_eV": {"r²SCAN+rVV10": -1.93, "rev-vdW-DF2": -1.78, "optB88-vdW": -1.92, "HSE06-D3(BJ)": -2.05, "ωB97M-V": -1.83, "spread": "0.27 eV (14%)"}, "vibrations": "calculated", "log10_prefactor_per_second_at_400_C": 10.8, "notes_on_the_results": {"doubts": ["Its top is that of an earlier step, on the one way that DFT traced back from its path's start, and another way might be lower."]}}}}, "inhibitor_layers": {"TaN(100)": {"form": "a layer of C₆H₉ from hexyne, held by C–Ta bonds (hexyne → C₆H₉* + ½ H₂)", "doubts": ["Some of these results are doubtful; see the notes after them."], "molecules_in_the_cell": 5, "molecules_per_nm2": 3.2, "height_Å": 4.8, "bonds_to_the_face": {"C–Ta": {"for_each_molecule": 3.0, "mean_Å": 2.12}}, "share_of_the_face_hidden_from_above": 0.98, "widest_opening_from_above_Å": 0.7, "widest_opening_with_one_missing_Å": 4.1, "energy_of_adding_the_first_eV": {"r²SCAN+rVV10": -2.4, "rev-vdW-DF2": -2.0, "optB88-vdW": -2.19, "spread": "0.40 eV (17%)"}, "notes_on_the_results": {"doubts": ["The program warned of the clean slab (uncompensated moments).", "The single point of the cell with 3 molecules lies 0.06 eV below its relaxation's last energy, so the two are in unlike electronic states.", "The program warned of the cell with 5 molecules (changed order)."]}}, "HfO₂": {"no_layer": "No layer was built, since by r²SCAN+rVV10 the whole molecule leaves within a second even at 100 °C, and no reaction that was found would leave a lasting product within an hour at 1 kPa and up to 400 °C."}}, "precursor_on_a_full_layer": {"TaN(100)": {"cell": "1.54 nm², with 171 atoms in the slab and its layer, 3×3 k-points and a cutoff of 540 eV", "doubts": ["Some of these results are doubtful; see the notes after them."], "not_searched": ["No attack on the inhibitor was searched, since none of the usual sorts suits it and this precursor."], "whole_molecule": {"held_by": "the charge that it has traded with the surface, with no bond or hydrogen bond, going by distances", "shortest_distances_Å": {"its Mo to an inhibitor's H": 3.21}, "height_of_its_Mo_above_the_undisturbed_layer's_highest_heavy_atom_Å": 1.4, "bader_charge_of_the_bound_molecule_e": -0.43, "binding_energy_eV": {"r²SCAN+rVV10": -0.76, "rev-vdW-DF2": -0.62, "optB88-vdW": -0.81, "spread": "0.19 eV (25%)"}, "vibrations": "estimated", "desorption": {"log10_prefactor_per_second_at_400_C": 16.4, "log10_rate_constant_per_second": {"r²SCAN+rVV10": [10.5, 11.8, 12.6], "rev-vdW-DF2": [11.9, 12.9, "at once"], "optB88-vdW": [10.0, 11.5, 12.4], "spread": [1.9, 1.4, null]}}}, "notes_on_the_results": {"doubts": ["The whole precursor binds more strongly once it has entered between the inhibitors, which is listed as a reaction.", "The bound precursor is partly or wholly an ion, with no bond to the face or the layer. Such ions repel, so this binding holds only for about one to a cell, and doesn't show that they would fill the sites. No hybrid checked that transfer of charge, which semilocal functionals tend to overstate."]}}}, "precursor_on_a_layer_with_one_molecule_missing": {"TaN(100)": {"cell": "1.54 nm², with 156 atoms in the slab and its layer, 3×3 k-points and a cutoff of 540 eV", "not_searched": ["No further reaction was searched, since in the learned potential the precursor reacts freely with the face itself."], "whole_molecule": {"held_by": "bonding of its O to the face's Ta, bonding of its Cl to the face's Ta and bonding of its Mo to the face's N", "shortest_distances_Å": {"its Cl to the face's Ta": 2.52, "its O to the face's Ta": 1.92}, "height_of_its_Mo_above_the_undisturbed_layer's_highest_heavy_atom_Å": -2.8, "bader_charge_of_the_bound_molecule_e": -1.64, "binding_energy_eV": {"r²SCAN+rVV10": -5.32, "rev-vdW-DF2": -4.65, "optB88-vdW": -4.88, "spread": "0.67 eV (13%)"}, "vibrations": "estimated", "desorption": {"log10_prefactor_per_second_at_400_C": 18.9, "log10_rate_constant_per_second": {"r²SCAN+rVV10": [-31.1, -19.9, -12.9], "rev-vdW-DF2": [-24.6, -14.9, -8.7], "optB88-vdW": [-26.9, -16.6, -10.2], "spread": [6.5, 5.0, 4.2]}}}, "fastest_reaction_by_r²SCAN+rVV10_at_400_C": {"equation": "MoO₂Cl₂ → MoO₂Cl* + Cl*", "doubts": ["Some of these results are doubtful; see the notes after them."], "sort": "scission of its Mo–Cl bond", "reaction_energy_eV": {"r²SCAN+rVV10": -4.75, "rev-vdW-DF2": -4.1, "optB88-vdW": -4.35, "spread": "0.65 eV (14%)"}, "vibrations": "from the clean face and estimated", "notes_on_the_results": {"doubts": ["Its energy rises all the way to its products, with no transition state. By r²SCAN+rVV10 at 400 °C its product mostly falls back, so its rate rests on the assumed further step, and would be higher if that is quicker."]}}}}, "comparison": {"about": "These are calculated steps on ideal slabs, and no forecast of whether or where a film grows, even where the methods agree. A rule that we built on such steps called 22 of 50 published cases of selective deposition rightly (44%), where always saying “no selectivity” gets 25. What follows comes from the same states as the rates above. The precursor's uptake is how often an empty site gains it for at least a second. Where the bound molecule stays that long, every collision is assumed to count, less any that a calculated saddle before that state turns back. Otherwise it's the collisions times the chance of its likeliest reaction that leaves its central atom there. It has a range where a product can fall back or carry that atom off, or where the whole molecule, if it ignored its neighbours, would fill most sites but leaves within a second, as the further step that uses that state up takes a second or no time. Where r²SCAN+rVV10 has a by-product leave within that second, its calculated exit is the further step, and gives no range. By our own criterion the inhibitor stays where a lone molecule takes the layer's form within 100 s at 100 Pa, and then can't return to the gas within a second. A form that loses an H to a metal, or an acidic one to a bare metallic nitride's N or a metal's adsorbed O (whose hop to the metal is assumed), stays instead unless it's over 0.2 eV uphill in free energy, with that H adsorbed or gone as H₂ at 0.1 Pa, and always where we lack the H's energy. The layer is then taken to be complete, unless heat removes one of its molecules, or takes one over the top of a scission on a metal (other than a β hydrogen's), within a second, which may only thin it, and the precursor then has no rate. Nor has it where a form that wouldn't last crosses such a top, or loses one of two fragments other than H, sooner than it returns to the gas. Otherwise, where no form stays the surface is taken to be clean, though a few molecules may still break there, and where only another form does, whose layer wasn't calculated, the precursor has no rate. A layer is full by our own cut-off on what a further molecule gains, and a missing molecule's site is as it was before the inhibitor came. Further bonds, cross-links and reactions of a molecule's leftover ligands are left out, and only a few sorts of loss were searched. A form that has given off a by-product is assumed not to return, though on a hydroxylated oxide it might, by taking a neighbouring OH's proton.", "the_inhibitor's_fate": {"TaN(100)": {"note": "These leave out its decomposition, which has no calculated rate.", "r²SCAN+rVV10": ["stays unless it decomposes", "stays unless it decomposes", "stays unless it decomposes"], "rev-vdW-DF2": ["stays unless it decomposes", "stays unless it decomposes", "stays unless it decomposes"], "optB88-vdW": ["stays unless it decomposes", "stays unless it decomposes", "stays unless it decomposes"]}, "HfO₂": {"r²SCAN+rVV10": ["reacts too slowly to stay", "reacts too slowly to stay", "reacts too slowly to stay"], "rev-vdW-DF2": ["reacts too slowly to stay", "reacts too slowly to stay", "reacts too slowly to stay"], "optB88-vdW": ["reacts too slowly to stay", "reacts too slowly to stay", "reacts too slowly to stay"], "HSE06-D3(BJ)": ["reacts too slowly to stay", "reacts too slowly to stay", "reacts too slowly to stay"], "ωB97M-V": ["reacts too slowly to stay", "reacts too slowly to stay", "reacts too slowly to stay"]}}, "log10_of_the_precursor's_uptake_on_TaN(100)_over_that_on_HfO₂": {"without the inhibitor": {"r²SCAN+rVV10": [0.0, 0.0, 0.0], "rev-vdW-DF2": [0.0, 0.0, 0.1], "optB88-vdW": [0.0, 0.0, 0.0], "spread": [0.0, 0.0, 0.1]}}, "at_400_C": {"the inhibitor": "By r²SCAN+rVV10, on TaN(100) the inhibitor stays unless it decomposes, and on HfO₂ it reacts too slowly to stay. On TaN(100) no rate is given for the layer's loss by heat or H₂.", "without the inhibitor": "By r²SCAN+rVV10, on TaN(100) the precursor binds by 6.8 eV and stays, and is assumed to be taken up at every collision, which is an upper limit, as any barrier on its way in is left out. On HfO₂ the precursor is taken up by reacting (O–H* + MoO₂Cl₂ → O–MoO₂Cl* + HCl), at very roughly 10^4 s⁻¹. On HfO₂ the top is approximate, so the rate is rough. Its calculated uptake is within tenfold on the two by all 3 methods. It's over 1 s⁻¹ on both by all 3 methods."}}}